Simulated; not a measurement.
{"subject": "a clean grain boundary", "material": "Nb (bcc)", "boundary": "Σ5 (001) twist boundary", "method": "Plane-wave PAW DFT in our DFT code, at 0 K, without vibrations or spin–orbit coupling. The cell is a periodic bicrystal of 87 atoms, with two equivalent boundaries about 15 Å apart. r²SCAN relaxed its atoms (to 0.01 eV/Å, from a shaken start in place of the program's test for saddles) and its third vector, with the other two held at r²SCAN's bulk lattice. The boundary's energy is the bicrystal's excess over the perfect crystal, on the same k-points in the plane. The work of separation is the energy to part one boundary into two faces in the same repeat, so it has no plastic work and no larger reconstruction. The faces are as the cut leaves them, and may keep part of the boundary. r²SCAN relaxed the faces on a coarser mesh, and their energy is on the bicrystal's. The values in PBEsol and RPBE are single points on r²SCAN's structures, scaled evenly to each method's own bulk volume. The bicrystal's mesh has 72 k-points, a Gaussian smearing of 0.15 eV is extrapolated to none, and the smooth cutoff's middle is 450 eV in r²SCAN, 450 eV in PBEsol and 450 eV in RPBE. The search for lower electronic states was on for these energies.", "search": "Potentials only proposed the structures. 1,388 trials, many with annealing, varied the grains' slide and the boundary's number of atoms, in repeats of up to 2 coincidence cells. Most ran on the learned potential NEP89, and the learned potential PET-MAD ranked the best. The first two searches, which were independent, ended on the same energy. r²SCAN relaxed 4 candidates, and this is the lowest that ended soundly, or the simplest within 0.003 J/m² plus 0.7% of it. The cut is the weakest that the potential found among 64 flat and wavy ones, with the two weakest compared in r²SCAN.", "lab_check": "This sort missed its lab check, of clean boundaries in metals. The median of three of our higher-energy boundaries stood for a polycrystal. The energies were measured hot, and ours are at 0 K. Works of separation are unchecked.", "our_tests": "These are of samples from all our crystals. Of 62 boundaries searched again, about three times as long and from other seeds, 4 fell by 3 to 5% in energy and no other by over 1%. In 30, grains 1.7 times as thick changed the energy by 1.3% on average (at most 6.5%), and the excess volume by 0.03 Å (10% of its mean). Relaxing 13 again, with no symmetry and the program's own tolerances and test for saddles, left 12 within 0.5%, while one grain of the other transformed. On six, VASP's r²SCAN was within 3% of our DFT code's in the work of separation, and in the energy within 4%, or 0.003 J/m² for a twin of 0.02.", "geometry": {"disorientation_deg": 36.9, "lower_grain's_directions": {"x": "[310]", "y": "[-130]"}, "r²SCAN_lattice_constants_A": [3.303, 3.303, 3.303], "in_series": ["twist on (001), at 36.9° (the twist angle)"]}, "boundary_energy_J_m2": {"r²SCAN": 1.318, "PBEsol": 1.389, "RPBE": 1.259}, "work_of_separation_J_m2": {"r²SCAN": 3.69, "PBEsol": 3.96, "RPBE": 3.15}, "agreement": "The methods agree on the sign of the boundary's energy, and span 10% of r²SCAN's value. The methods agree on the sign of the work of separation, and span 22% of r²SCAN's value.", "r²SCAN_plain_faces": {"about": "r²SCAN relaxed the perfect crystal's slab, 14 Å thick or more and in its smallest repeat, at the flat cut on this plane that the potential found weakest. Where the grains' planes differ, it's the mean of their two slabs. The work to those faces is the work of that cleaving less the boundary's energy.", "work_of_cleaving_the_perfect_crystal_J_m2": 4.85, "work_of_separation_to_those_faces_J_m2": 3.53}, "r²SCAN_form": {"about": "A bond joins atoms within 3.99 Å. An atom is disturbed if its nearest shells, of twelve or more atoms, lie, as a root mean square, over a tenth of the shortest bond from their places in either grain. A hole's radius is the distance from its middle to the nearest nucleus. Counts are for one boundary.", "excess_volume_A3_per_A2": 0.14, "repeat_in_coincidence_cells": 1, "repeat's_area_A2": 54.6, "the_boundary's_plane_is": "no mirror or glide plane", "disturbed_atoms_per_nm2": 33.0, "net_bonds_missing_per_nm2": 9.2, "bonds_cut_in_separation_per_nm2": 55.0, "shortest_distances_A": {"bicrystal": {"Nb–Nb": 2.55}, "bulk": {"Nb–Nb": 2.86}}, "roomiest_hole's_radius_A": {"bicrystal": 2.2, "bulk": 1.85}}, "r²SCAN_sites": {"about": "The 12 most disturbed of the boundary's unlike sites, and then the bulk's.", "columns": ["element", "height_over_the_boundary_A", "in_each_repeat", "bonds", "shortest_bond_A", "mean_bond_A", "voronoi_volume_A3", "bader_charge_e"], "rows": [["Nb", -0.16, 2, 15, 2.78, 3.16, 19.6, 0.16], ["Nb", 0.28, 2, 12, 2.57, 2.97, 17.9, -0.16], ["Nb", -0.4, 2, 12, 2.55, 2.99, 18.1, -0.17], ["Nb", 1.93, 2, 13, 2.55, 3.04, 18.3, -0.09], ["Nb", -2.12, 2, 13, 2.57, 3.02, 18.0, -0.11], ["Nb", 1.67, 2, 15, 2.67, 3.17, 19.5, 0.16], ["Nb", 1.97, 1, 13, 2.77, 2.99, 17.3, -0.09], ["Nb", -1.83, 2, 15, 2.64, 3.16, 19.4, 0.15], ["Nb", -2.06, 1, 13, 2.78, 3.01, 17.6, -0.1], ["Nb", 3.39, 1, 13, 2.75, 3.03, 18.1, -0.02], ["Nb", -3.61, 1, 13, 2.79, 3.02, 17.9, -0.04], ["Nb", 3.5, 2, 14, 2.71, 3.06, 17.7, -0.03], ["Nb", "bulk", null, 14, 2.86, 3.05, 18.0, 0.0]]}, "r²SCAN_other_forms": [{"repeat_in_coincidence_cells": 2, "boundary_energy_J_m2": 1.33, "excess_volume_A3_per_A2": 0.19}, {"repeat_in_coincidence_cells": 1, "boundary_energy_J_m2": 1.343, "excess_volume_A3_per_A2": 0.15}], "r²SCAN_structure": {"about": "The relaxed bicrystal, in Cartesian Å. One boundary lies at z = 14.51, and the other at about 1.", "cell": [[5.223, -5.223, 0.0], [5.223, 5.223, 0.0], [3.083, -0.029, 29.015]], "atoms": ["Nb 4.42 -4.28 0.38", "Nb 7.09 -3.02 0.39", "Nb 4.69 3.30 0.82", "Nb 6.83 -0.15 0.82", "Nb 2.50 -2.32 1.06", "Nb 3.81 0.27 1.07", "Nb 1.43 -0.38 2.49", "Nb 4.86 -1.69 2.49", "Nb 5.76 1.58 2.72", "Nb 8.85 0.53 2.78", "Nb 7.90 -2.58 2.79", "Nb 3.68 0.48 4.26", "Nb 5.76 -3.64 4.26", "Nb 7.82 2.67 4.26", "Nb 4.72 3.64 4.31", "Nb 6.79 -0.48 4.31", "Nb 4.70 -1.55 5.88", "Nb 1.58 -0.53 5.89", "Nb 7.84 -2.61 5.94", "Nb 8.88 0.54 5.94", "Nb 5.75 1.57 5.96", "Nb 3.65 0.52 7.56", "Nb 5.74 -3.66 7.56", "Nb 7.83 2.61 7.58", "Nb 4.70 3.66 7.60", "Nb 6.80 -0.52 7.60", "Nb 4.70 -1.57 9.20", "Nb 7.83 -2.61 9.22", "Nb 1.56 -0.54 9.22", "Nb 8.87 0.53 9.28", "Nb 5.75 1.55 9.28", "Nb 5.72 -3.64 10.85", "Nb 3.66 0.48 10.85", "Nb 7.85 2.56 10.90", "Nb 9.91 -1.58 10.90", "Nb 6.76 -0.48 10.90", "Nb 7.77 -2.64 12.38", "Nb 6.82 4.69 12.39", "Nb 4.68 -1.58 12.44", "Nb 5.58 1.69 12.67", "Nb 9.02 0.38 12.68", "Nb 6.64 -0.27 14.09", "Nb 7.95 2.32 14.11", "Nb 3.62 0.15 14.34", "Nb 5.75 -3.30 14.35", "Nb 8.58 -2.21 14.78", "Nb 6.02 4.28 14.79", "Nb 5.34 1.90 16.18", "Nb 9.26 0.16 16.18", "Nb 8.39 3.25 16.44", "Nb 6.22 -1.18 16.44", "Nb 7.30 -4.19 16.48", "Nb 7.30 1.04 17.90", "Nb 8.39 -2.11 17.95", "Nb 6.21 4.17 17.96", "Nb 4.15 0.00 18.00", "Nb 5.23 -3.16 18.01", "Nb 5.20 2.07 19.56", "Nb 9.39 -0.01 19.56", "Nb 8.33 3.12 19.61", "Nb 6.26 -1.05 19.62", "Nb 7.30 -4.18 19.67", "Nb 11.47 -1.06 21.25", "Nb 7.29 1.03 21.25", "Nb 8.34 -2.10 21.27", "Nb 10.42 2.08 21.29", "Nb 4.16 -0.01 21.29", "Nb 9.37 -0.02 22.89", "Nb 8.33 3.11 22.89", "Nb 5.19 2.07 22.91", "Nb 7.28 -4.19 22.93", "Nb 6.24 -1.06 22.93", "Nb 11.46 -1.07 24.51", "Nb 7.27 1.02 24.56", "Nb 10.42 2.08 24.57", "Nb 8.33 -2.10 24.62", "Nb 4.14 -0.02 24.62", "Nb 8.30 3.13 26.17", "Nb 9.38 -0.03 26.18", "Nb 7.32 -4.20 26.22", "Nb 5.14 2.08 26.22", "Nb 6.23 -1.07 26.28", "Nb 11.45 -1.07 27.70", "Nb 7.31 1.15 27.74", "Nb 10.36 1.94 27.74", "Nb 4.27 -0.19 28.00", "Nb 8.19 -1.93 28.00"]}, "run_times": ["search for the boundary's low forms, on the learned potential NEP89 (in LAMMPS) and the learned potential PET-MAD, 2 runs: 357 to 559 s each on 16 vCPUs (AMD EPYC).", "r²SCAN relaxation of the bulk, in our DFT code (1 atoms): 16 s on 16 vCPUs (AMD EPYC).", "r²SCAN relaxation of one form of the boundary, with single points of it and of the perfect crystal, in our DFT code, 3 runs (83 to 87 atoms): 401 to 452 s each on 16 vCPUs (AMD EPYC).", "r²SCAN relaxation of one form of the boundary, with single points of it and of the perfect crystal, in our DFT code (174 atoms): 398 s on 32 vCPUs (AMD EPYC).", "r²SCAN single points of the bicrystal and the perfect crystal, in our DFT code (87 atoms): 57 s on one H100.", "search for the weakest cut, on the learned potential PET-MAD (87 atoms): 52 s on 16 vCPUs (Intel Xeon).", "r²SCAN relaxation and single point of the cleaved cell, in our DFT code, 2 runs (87 atoms): 54 to 61 s each on one H100.", "PBEsol relaxation of the bulk, in our DFT code (1 atoms): 12 s on 16 vCPUs (AMD EPYC).", "PBEsol single points of the bicrystal and the perfect crystal, in our DFT code (87 atoms): 2,862 s on 16 vCPUs (Intel Xeon).", "PBEsol single point of the cleaved cell, in our DFT code (87 atoms): 796 s on 32 vCPUs (Intel Xeon).", "RPBE relaxation of the bulk, in our DFT code (1 atoms): 12 s on 16 vCPUs (AMD EPYC).", "RPBE single points of the bicrystal and the perfect crystal, in our DFT code, in which at least one calculation stopped for want of memory: 1,592 s on 16 vCPUs (Intel Xeon).", "RPBE single points of the bicrystal and the perfect crystal, in our DFT code (87 atoms): 42 s on one H100.", "RPBE single point of the cleaved cell, in our DFT code (87 atoms): 518 s on 32 vCPUs (Intel Xeon).", "r²SCAN single points of the bicrystal and the perfect crystal, in our DFT code (174 atoms): 5,588 s on 32 vCPUs (Intel Xeon).", "r²SCAN single points of the bicrystal and the perfect crystal, in our DFT code (87 atoms): 2,150 s on 16 vCPUs (AMD EPYC).", "search for the perfect crystal's weakest flat cut, on the learned potential PET-MAD (9 atoms): 18 s on 8 vCPUs (AMD EPYC).", "r²SCAN relaxation and single point of the cleaved cell, in our DFT code (9 atoms): 228 s on 8 vCPUs (Intel Xeon)."]}